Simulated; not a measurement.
{"film": "amorphous In–Ga–Zn oxide (In:Ga:Zn = 1:2:1)", "defect": "one added O", "series": "Added O atoms in amorphous In–Ga–Zn oxide (In:Ga:Zn = 1:2:1), from site to site", "method": "Plane-wave PAW DFT in our DFT code, at the one k-point (¼, ¼, ¼) and at the film's own fixed lattice. r²SCAN found the structures, with the middle of a smooth cutoff at 330 eV in the searches and then at 540 eV. HSE06, DD-PBE0 and HISS are single points at those structures, at 510 eV. DD-PBE0 has 1/ε∞ = 0.287 of exact exchange, by the film's calculated ε∞, and HISS is a double range-separated hybrid. An even number of electrons was relaxed without spin, and then tested for a lower magnetic state in r²SCAN, but in the hybrids only at a peroxide's saddles with a narrow gap. \"HSE06, relaxed\" is no single point, but has each structure converged again in HSE06. At each charge DFT relaxed starting structures about the site. Where a first round of those gave a form of the wanted sort, with an even number of electrons, a learned potential proposed more. The lowest form of that sort was taken, which needn't be the lowest in the cell. Where hops were searched, it then settled, step by step, into any lower minimum that it reaches with its charge kept, either over less than 0.2 eV or, if that minimum is no hop away, by a way no higher than its lowest hop. The film wasn't annealed about it. At −2 the added O is an oxide ion like the rest, and is taken to be the one that is left over when all O are matched to the perfect film's sites by the least movement. At 0 two O are bonded, as a peroxide. The first starts lay within about 3.5 Å of the chosen O, and were followed wherever they relaxed to. The charge −1, which has one hole within 4.2 Å of the added O, was searched from their forms. A single hole counts as trapped if two atoms have at least 0.45 of its spin in r²SCAN, by Hirshfeld's moments. r²SCAN tends to spread a hole, and to distort the film too little about it. It may find none where a hybrid would, and the hybrids' single points may bind one too weakly. That, or a missed form, would make the correlation energy U too low. So a hole was also relaxed in HSE06 directly, with the metals pushed back from one O near the defect, and the spin set there. It began from r²SCAN's lowest minimum, or from the form with no hole, and r²SCAN's starts may include its result. In \"HSE06, relaxed\", levels and comparisons between sites take the lower of the two forms, unless that hole went over 4.2 Å away. Where it's over 0.1 eV the lower, those comparisons leave out the other methods' values that involve this charge, as a film's means always do. They leave out those values in every method where HSE06's hole didn't stay at the defect, and r²SCAN's lies over 0.2 eV above one that spread or went elsewhere. A formation energy has the Fermi level at the same method's conduction edge, counts O from ½O₂ at rest, and has Kumagai and Oba's correction for a charge's images. A level (q/q′) is the Fermi level at which those charges' lowest forms tie. Unless they say otherwise, levels are counted from the same method's conduction edge in the perfect cell, with its atoms at rest, so a positive one is in the band. The valence edge is that cell's highest filled level, and a level under it means that the holes would rather be in the band. Two charges' forms may lie at different places, and what is calculated from both then includes the energy of that move. The edges are from a 2×2×2 mesh through Γ. Electrons that spread over more than a quarter of the atoms are the band's, and give no value. Atoms' charges and spins, lengths and harmonic wavenumbers are r²SCAN's, the last with all but the defect's own atoms held. A free energy adds the ideal gases, those atoms' modes and an O₂'s spin states, less the chosen O's three modes for each O of the film that those atoms include or replace, and no other change in the film's vibrations or edges. To see whether the glass itself had relaxed, each of r²SCAN's forms was undone and relaxed, which can miss a gain. A form one hop away wasn't, and may include one. It's the end of a hop that was recorded, and others may end lower. In, Ga and Zn count as bonded to O, F or N within 2.65, 2.35 and 2.5 Å, and to Cl within 0.35 more. Two anions are bonded within 2.1 Å, or 2.3 with Cl. A metal's count of O leaves out an added O₂. Its bond to O is broken or made if it passes that length by 0.15 Å on both sides. Coordinates are in Å from the middle of the defect's anions, or from the O that has most of a lone hole, as are a form's distances to the chosen site and to other forms. The film's change leaves out any atom that is added or taken out, with its bonds.", "film's_making": "The film is modelled by 8 cubic, periodic and stoichiometric cells of 171 atoms, with no surface and no hydrogen of their own. A learned potential cooled each from a melt, at 10 K/ps from 1,900 to 700 K, at no pressure. r²SCAN relaxed the cells to zero pressure, though a cube keeps a shear stress of about 1 GPa, and aged them: it put a vacancy (neutral, and +2) or a proton at each O, or a hydride beside each metal atom, relaxed, undid that and relaxed again, and kept any form that was over 0.04 eV lower with no O–O or metal–metal bond. A wider search can still find lower ones. A sputtered or ALD film isn't made so, and its structure may differ.", "known_errors": "At 30 sites of ten such defects in three compositions, r²SCAN's search was repeated with up to twice the starts and other random shakes. Of their 55 forms, 51 kept their energy within 0.05 eV. The other four differed by 0.3 to 0.5 eV (20 to 35% of r²SCAN's mean gap), two each way, so a search can miss a lower form. In cells four times as large, relaxed again in r²SCAN at the lower cutoff and with no new search, 55 formation energies moved by 0.13 eV, and 39 levels by 0.12 (root mean squares; both about 9% of that gap). Those of charged added O, of two holes and of two trapped electrons moved by up to 0.5. At the same structures, 16 r²SCAN levels differed in VASP by 0.04 eV, and 47 formation energies by 0.08 (root mean squares; 3 and 6% of that gap). From each method's conduction edge, 27 two-electron levels of added O, and of N, F or Cl in an O's place, lay on average 0.60 eV higher in r²SCAN than in the RPA with G₀W₀'s edge, and 0.42 higher in HSE06 (20 and 14% of G₀W₀'s gap). DD-PBE0's and HISS's differed from the RPA's by 2 and 4% of it (root mean squares).", "lab_check": "No energy or level of this defect in an amorphous film was compared with a measurement, so those and their trends with composition are unchecked. We found no sound measured energy of a peroxide of In, Ga or Zn. In crystals, the enthalpies of making Li₂O₂, SrO₂ and BaO₂ from their metals' oxides and O₂ were compared with measured ones, at 298 K and with r²SCAN's harmonic modes. HSE06's were too high by 0.29 eV for each added O (a root mean square; 49% of their size), which misses our bar of 0.2 eV, DD-PBE0's by 49%, HISS's by 41% and r²SCAN's by 27%. HSE06's changes between metals were off by 17% of the measured changes, within our bar of 50%. HSE06's gap of amorphous InGaZnO₄ is 21% under measured ones, and DD-PBE0's and HISS's are 8 to 9% over.", "cell": {"atoms": "In18 Ga36 Zn18 O99", "side_Å": 13.02, "film's_density_g/cm³": 5.66}, "site": "cell 6, site 161, an O that was chosen at random, apart from its cell's others", "cell's_gap_eV": {"r²SCAN": 1.63, "HSE06": 2.75, "DD-PBE0": 3.81, "HISS": 3.72, "HSE06, relaxed": 2.82}, "calculated_static_permittivity_in_the_correction": 12.2, "charges": [{"charge": "0", "starting_structures": "48", "it_is": "a peroxide ion", "bonds": ["O–O at 1.469 Å"], "its_anions": [{"atom": "O", "its_metals_(and_how_many_O_each_has)": "Ga at 1.97 Å (5 O), Zn at 2.06 Å (4 O)", "Bader_charge_e": -0.71}, {"atom": "O", "its_metals_(and_how_many_O_each_has)": "In at 2.15 Å (5 O), In at 2.16 Å (6 O)", "Bader_charge_e": -0.67}], "from_the_chosen_site_Å": 3.18, "film's_change": {"furthest_move": "O by 0.86 Å", "move_over_0.5_Å": "1 O", "bonds_broken": "1 Ga–O and 1 Zn–O"}, "atoms_within_3.5_Å_xyz": "O 0.48 -0.36 -0.42; O -0.48 0.36 0.42; Ga 1.81 0.75 -1.38; Zn -0.47 -1.21 -2.04; In -1.93 -1.19 0.85; In -1.01 2.26 -0.42; O 1.29 2.29 -0.29; O 1.17 -1.58 1.97; O -2.28 -1.44 -1.24; O 0.79 0.03 -2.90; Zn 2.74 -0.79 1.08; O -0.82 -3.13 0.37; O 3.30 -0.04 -0.64; O -3.10 0.57 1.28; O -1.58 -0.77 2.98", "its_own_atoms'_wavenumbers_cm⁻¹": [907, 542, 438, 350, 276, 208], "highest_filled_Kohn–Sham_level,_where_it's_over_the_valence_edge_and_lies_at_the_defect,_from_the_conduction_edge_eV": {"HSE06, relaxed": -2.61}, "formation_energy_eV": {"r²SCAN": 0.59, "HSE06": 0.71, "DD-PBE0": 0.68, "HISS": 0.57, "HSE06, relaxed": 0.69}, "to_add_for_a_free_energy_eV": {"against": "0.2 bar of O₂"}}, {"charge": "−1", "starting_structures": "9, of which 5 trapped their charge on other atoms", "its_anions": [{"atom": "O", "its_metals_(and_how_many_O_each_has)": "Ga at 1.88 Å (5 O), In at 2.13 Å (6 O), Ga at 2.22 Å (5 O), In at 2.25 Å (5 O)", "Bader_charge_e": -1.2, "spin": 0.22}], "atoms_with_at_least_0.1_of_the_hole's_spin": [{"atom": "O", "its_metals_(and_how_many_O_each_has)": "Zn at 2.21 Å (6 O), Ga at 2.22 Å (5 O), In at 2.37 Å (6 O), In at 2.38 Å (5 O)", "Bader_charge_e": -0.95, "spin": 0.63, "is_the_defect's_own_atom": false}, {"atom": "O", "its_metals_(and_how_many_O_each_has)": "Ga at 1.88 Å (5 O), In at 2.13 Å (6 O), Ga at 2.22 Å (5 O), In at 2.25 Å (5 O)", "Bader_charge_e": -1.2, "spin": 0.22, "from_the_first_Å": 2.35, "is_the_defect's_own_atom": true}], "from_the_chosen_site_Å": 4.33, "film's_change": {"furthest_move": "O by 0.71 Å", "move_over_0.5_Å": "3 O, 1 In and 1 Zn", "bonds_broken": "3 In–O, 2 Ga–O and 1 Zn–O", "bonds_made": "2 In–O, 1 Ga–O and 1 Zn–O"}, "atoms_within_3.5_Å_xyz": "O 0.00 0.00 0.00; Ga 1.64 -0.69 0.60; In 0.04 1.55 -1.46; Ga -0.70 -1.96 -0.80; In -1.83 0.70 1.10; O 1.84 1.46 0.08; O 0.77 -2.36 0.32; O -2.23 -1.25 0.15; O -0.98 2.47 0.20; O -0.43 -1.23 -2.46; O -1.23 0.21 3.01; O 3.03 -0.99 -0.67; O 1.66 0.91 -2.69; O 2.41 -0.70 2.25; In 0.63 3.07 1.34; O 1.16 1.72 2.75; O -1.82 1.52 -2.55", "formation_energy_eV": {"r²SCAN": 0.42, "HSE06": 0.61, "DD-PBE0": 0.15, "HISS": 0.15, "HSE06, relaxed": 0.55}, "of_which_the_images'_correction_in_r²SCAN_eV": 0.09, "the_hole_as_it_relaxed_in_HSE06_directly,_with_that_method's_lengths_and_spins": {"its_anions": [{"atom": "O", "its_metals_(and_how_many_O_each_has)": "Ga at 1.86 Å (4 O), In at 2.11 Å (6 O), Ga at 2.20 Å (5 O), In at 2.27 Å (5 O)", "spin": 0.11}], "atoms_with_at_least_0.1_of_the_hole's_spin": [{"atom": "O", "its_metals_(and_how_many_O_each_has)": "Zn at 2.22 Å (6 O), In at 2.35 Å (5 O), In at 2.36 Å (6 O)", "spin": 0.78, "is_the_defect's_own_atom": false}, {"atom": "O", "its_metals_(and_how_many_O_each_has)": "Ga at 1.86 Å (4 O), In at 2.11 Å (6 O), Ga at 2.20 Å (5 O), In at 2.27 Å (5 O)", "spin": 0.11, "from_the_first_Å": 2.47, "is_the_defect's_own_atom": true}], "from_the_chosen_site_Å": 4.33, "from_the_other_charges'_forms_Å": {"0": 6.5, "−2": 0.3}, "film's_change": {"furthest_move": "O by 0.78 Å", "move_over_0.5_Å": "3 O and 1 In", "bonds_broken": "3 In–O and 1 Ga–O", "bonds_made": "1 In–O and 1 Zn–O"}, "formation_energy_eV": {"HSE06, relaxed": 0.53}}}, {"charge": "−2", "starting_structures": "39", "it_is": "an oxide ion", "its_anions": [{"atom": "O", "its_metals_(and_how_many_O_each_has)": "Ga at 1.92 Å (5 O), Ga at 2.00 Å (5 O), In at 2.11 Å (6 O), In at 2.18 Å (5 O)", "Bader_charge_e": -1.31}], "from_the_chosen_site_Å": 4.23, "film's_change": {"furthest_move": "O by 0.78 Å", "move_over_0.5_Å": "2 O, 1 In and 1 Zn", "bonds_broken": "3 In–O, 1 Ga–O and 1 Zn–O", "bonds_made": "2 In–O, 1 Ga–O and 1 Zn–O"}, "atoms_within_3.5_Å_xyz": "O 0.00 0.00 0.00; Ga 1.75 -0.43 0.68; Ga -0.53 -1.80 -0.67; In 0.27 1.65 -1.28; In -1.67 0.75 1.17; O 0.98 -2.22 0.41; O -2.16 -1.20 0.27; O 2.06 1.52 0.29; O -0.26 -1.19 -2.40; O -0.77 2.56 0.37; O -1.04 0.30 3.10; O 1.86 1.04 -2.56; O -1.61 1.63 -2.43; O 3.19 -0.85 -0.55", "its_own_atoms'_wavenumbers_cm⁻¹": [596, 544, 396], "formation_energy_eV": {"r²SCAN": -0.72, "HSE06": -0.92, "DD-PBE0": -1.85, "HISS": -1.82, "HSE06, relaxed": -1.0}, "of_which_the_images'_correction_in_r²SCAN_eV": 0.41, "to_add_for_a_free_energy_eV": {"against": "0.2 bar of O₂", "100 °C": 0.41}}], "between_the_charges'_forms_in_r²SCAN_Å": {"0 and −1": 6.4, "0 and −2": 6.3, "−1 and −2": 0.2}, "levels_from_the_conduction_edge_eV": {"(0/−2)": {"r²SCAN": -0.65, "HSE06": -0.82, "DD-PBE0": -1.26, "HISS": -1.2, "HSE06, relaxed": -0.85}, "(0/−1)": {"r²SCAN": -0.17, "HSE06": -0.1, "DD-PBE0": -0.54, "HISS": -0.42, "HSE06, relaxed": -0.16}, "(−1/−2)": {"r²SCAN": -1.14, "HSE06": -1.53, "DD-PBE0": -1.99, "HISS": -1.97, "HSE06, relaxed": -1.53}}, "those_levels_over_the_valence_edge_eV": {"(0/−2)": {"r²SCAN": 0.98, "HSE06": 1.93, "DD-PBE0": 2.55, "HISS": 2.52, "HSE06, relaxed": 1.98}, "(0/−1)": {"r²SCAN": 1.46, "HSE06": 2.64, "DD-PBE0": 3.28, "HISS": 3.29, "HSE06, relaxed": 2.66}, "(−1/−2)": {"r²SCAN": 0.49, "HSE06": 1.21, "DD-PBE0": 1.82, "HISS": 1.75, "HSE06, relaxed": 1.29}}, "correlation_energy_U,_the_second_electron's_level_less_the_first's_eV": {"r²SCAN": -0.97, "HSE06": -1.43, "DD-PBE0": -1.45, "HISS": -1.54, "HSE06, relaxed": -1.37}, "stablest_of_these_charges_at_the_conduction_edge,_before_any_hop": {"r²SCAN": "−2", "HSE06": "−2", "DD-PBE0": "−2", "HISS": "−2", "HSE06, relaxed": "−2"}, "those_methods_agree_on_it": true, "note_on_the_runs": "A run of rough relaxations has up to four, with the time of all and the steps of the longest.", "run_times": ["rough r²SCAN relaxations of a search, in our DFT code, 36 runs (171 to 172 atoms): 109 to 2,443 s each on 4 vCPUs (AMD EPYC, Intel Xeon).", "relaxations with a learned potential, and not DFT, 2 runs (172 atoms): 3 to 7 s each on one shared H100.", "r²SCAN relaxation and single point, in our DFT code, 4 runs (171 to 172 atoms): 216 to 609 s each on 8 vCPUs (AMD EPYC, Intel Xeon).", "single points in HSE06, DD-PBE0, HISS, with the search for lower states, in our DFT code, 3 runs (172 atoms): 46 to 105 s each on one H100.", "HSE06 relaxation and single point, in our DFT code, 4 runs (172 atoms): 34 to 62 s each on one H100.", "r²SCAN force constants by finite differences, in our DFT code, 3 runs (171 to 172 atoms): 363 to 1,162 s each on 8 vCPUs (AMD EPYC, Intel Xeon).", "the molecule O₂ in each method, in our DFT code (2 atoms): 88 s on one H200.", "rough r²SCAN relaxations of a search, in our DFT code (171 atoms): 49 s on 8 vCPUs (AMD EPYC).", "single points in HSE06, DD-PBE0, HISS, with the search for lower states, in our DFT code (171 atoms): 40 s on one H200.", "HSE06 relaxation and single point, in our DFT code (171 atoms): 26 s on one H200.", "single points in r²SCAN, HSE06, DD-PBE0, HISS, with the search for lower states, in our DFT code (171 atoms): 139 s on one H200.", "single points in HSE06, with the search for lower states, in our DFT code (171 atoms): 38 s on one H200."]}